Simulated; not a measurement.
{"formula": "Zr2FeGe2", "space_group": "P4/mbm", "property": "altermagnetism and spin splitting", "method": {"name": "r²SCAN", "program": "dft", "known_error": "Its classing of a given order agreed with a second analysis for all 137 antiferromagnets in our tests, and r²SCAN overstated the largest splitting by 40% in the one metal that we set against photoemission (Yang et al., arXiv:2405.12575)."}, "notes": ["The remaining notes are on the crystal's structure and ground state.", "r²SCAN puts the magnetic metals Cr, Fe and Co too low in energy beside many of their compounds, so one that has been made can seem unstable, most of all where that element is among its competing phases.", "r²SCAN can give a metal moments that are too large, or that the real one lacks, and can choose the wrong order."], "structure": {"cell": {"a": 6.64, "c": 3.953}, "sites": [["Zr", "4g", 0.1746, 0.6746, 0], ["Fe", "2b", 0, 0, 0.5], ["Ge", "4h", 0.3675, 0.8675, 0.5]], "relaxed_in": "r²SCAN", "starting_structure": "a calculated one from the Alexandria database"}, "values": {"is_altermagnet": true, "largest_spin_moment_within_a_sphere_μB": 2.74, "wave_type": "g", "mean_splitting_in_the_top_1_eV_of_filled_states_eV": 0.045, "mean_splitting_in_the_bottom_1_eV_of_empty_states_eV": 0.063, "largest_splitting_in_those_filled_states_eV": 0.377, "largest_spin_polarisation_of_a_current_percent": 0, "is_clearly_below_other_sorts_of_order": null, "best_other_order_less_best_altermagnet_meV_per_magnetic_atom": 34}, "ground_state": {"method": "r²SCAN", "program": "dft", "energy_above_hull_meV_per_atom": 70, "magnetic_order": "antiferromagnetic"}, "notes_on_the_results": {"notes": ["In the calculated order, spins are parallel out to 3.95 Å, and opposed in all of the Fe–Fe pairs at 4.70 Å and in all at 6.14 Å. The real crystal's pattern can be another.", "It is an altermagnet, of g-wave type. No translation or inversion takes one spin's atoms to the other's, but a twofold rotation does. So the two spins' bands are split, with a sign that changes across four surfaces through Γ. Of the orders that were searched, the best that isn't an altermagnet lies 34 meV per Fe higher. That compares the best order of each sort on the structure and k-points of the search's rougher runs, and so leaves out what each gains by relaxing. An order that alternates from cell to cell is no altermagnet. For each of the 5 distinct ways to double the cell, the one that is most like this order was also run, with no atom moved from this order's own relaxed structure. The lowest of those, which alternates across the (100) planes, lies 36 meV per Fe higher. The energy that is given for the best other order counts the lowest of the doubled cells too.", "The splittings leave out spin–orbit coupling, and are between each band and the same band of the other spin at its k-point. A mean splitting is over a mesh of 1,009 k-points that is skewed to keep off the planes where symmetry allows no splitting. The largest splitting found in the top 1 eV of the filled states is 0.38 eV, between −0.83 and −0.45 eV from the Fermi level, at a point near k = (0.29, 0.14, 0). Bands are paired in order of energy, which understates a splitting where they cross. By its symmetry, a current is unpolarised in every direction. Here k is in the reciprocal axes of the conventional cell.", "The remaining notes are on the crystal's structure and ground state.", "Another structure of this formula, one from Alexandria in space group C2/m, lies 33 meV per atom below the crystal."]}, "run_times": {"this_property": ["r²SCAN single point with band energies (10 atoms, 504 k-points, bands at 504 k-points, spin-polarised): 19 s on 16 vCPUs (AMD EPYC).", "r²SCAN single point (10 atoms, 256 k-points, spin-polarised): 39 s on 4 vCPUs (Intel Xeon).", "r²SCAN single point, 5 runs (20 atoms, 128 k-points, spin-polarised): 35 to 83 s each on 16 vCPUs (Intel Xeon), summing to 4.5 min.", "Together these used 80 vCPU-minutes."]}}